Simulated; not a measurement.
{"formula": "ZrRhIr2", "space_group": "P4/mmm", "property": "relaxed structure and formation energy", "method": {"name": "r²SCAN", "program": "dft", "known_error": "On alloys and other crystals with few anions or none in our tests, it missed measured formation enthalpies by 0.05 eV per atom and volumes by 1.5% on average. Its competing phases and elements may have used any of our builds. Put on one zero, their energies agreed within 0.13 meV per atom in nine of ten, but about one magnetic run in fifty ended in another state."}, "notes": ["A learned potential took the relaxation's first steps, and DFT finished it. No distortion of lower symmetry was looked for, except any that an order of spins or orbitals brings, so the crystal may be unstable against one.", "The values with spin–orbit coupling rest on a further run, with no atom moved. All the others leave it out.", "The hull is built from a list of measured and predicted phases of these elements, in the same method. Most of those were relaxed by a learned potential and then loosely by DFT, which in a few left the potential's cell as it was.", "In our tests the cohesive energies of 22 transition metals missed by 0.4 eV per atom on average, and a compound carries its elements' errors in proportion.", "The states at the Fermi level are averaged over about 0.1 eV.", "The formation energy is relative to ω-Zr (lower in r²SCAN than its usual form), fcc Rh and fcc Ir.", "Our list of phases has no other structure of this formula, so none was compared."], "values": {"formation_energy_eV_per_atom": -0.785, "energy_above_hull_meV_per_atom": 0, "cohesive_energy_eV_per_atom": 7.13, "band_gap_eV": 0.0, "states_at_fermi_level_per_eV_per_atom": 0.66, "unenhanced_sommerfeld_coefficient_mJ_per_K2_per_mol_of_atoms": 1.56, "density_g_per_cm3": 15.63, "volume_Å3_per_atom": 15.37, "magnetic_order": "none", "formation_energy_with_spin_orbit_eV_per_atom": -0.781, "band_gap_with_spin_orbit_eV": 0.0, "states_at_fermi_level_with_spin_orbit_per_eV_per_atom": 0.67, "dimensions_of_bonding": 3, "is_polar": false, "nearest_neighbours_Å": {"Ir–Ir": 2.78, "Zr–Rh": 2.78}, "neighbours": {"Zr": "4 Rh at 2.78 Å and 8 Ir at 2.79 Å [cuboctahedron]", "Rh": "4 Zr at 2.78 Å and 8 Ir at 2.79 Å [cuboctahedron]", "Ir": "4 Ir at 2.78 Å, 4 Zr at 2.79 Å and 4 Rh at 2.79 Å [cuboctahedron]"}, "shortest_distances_of_other_pairs_Å": {"Zr–Zr": 3.94, "Rh–Rh": 3.94}, "lowest_mixture_of_other_formulas": [{"formula": "Zr2Rh3Ir3", "space_group": "Pmmm", "share_of_atoms": 0.667, "formation_energy_eV_per_atom": -0.774, "structure_is_by_analogy": true}, {"formula": "ZrIr3", "space_group": "Pm-3m", "share_of_atoms": 0.333, "formation_energy_eV_per_atom": -0.802, "structure_is_from": "the Materials Project"}], "energy_above_that_mixture_meV_per_atom": -2}, "structure": {"cell": {"a": 3.937, "c": 3.965}, "sites": [["Zr", "1a", 0, 0, 0], ["Rh", "1c", 0.5, 0.5, 0], ["Ir", "2e", 0, 0.5, 0.5]], "relaxed_in": "r²SCAN", "before_relaxation": {"source": "a calculated one from the Alexandria database", "space_group": "P4/mmm", "cell": {"a": 3.972, "c": 3.997}, "sites": [["Zr", "1a", 0, 0, 0], ["Rh", "1c", 0.5, 0.5, 0], ["Ir", "2e", 0, 0.5, 0.5]]}}, "notes_on_the_results": {"notes": ["The relaxed crystal is itself among the listed phases, one built by analogy with a form of HfRhIr₂.", "No lower state came from starting with parallel or opposed spins."]}, "run_times": {"relaxation_and_ground_state": ["The learned potential PET-MAD, first guess at the structure, which DFT may not use (4 atoms): 12 s on 4 vCPUs (Intel Xeon).", "r²SCAN single point, 18 runs: from 5 s (4 atoms, 600 k-points, light settings) to 17 s (8 atoms, 250 k-points, spin-polarised, light settings) on 4 vCPUs (AMD EPYC), summing to 2.8 min.", "r²SCAN relaxation (4 atoms, 588 k-points, 4 steps): 11 s on 4 vCPUs (AMD EPYC).", "r²SCAN relaxation (4 atoms, 3,528 k-points, 5 steps): 12 s on 16 vCPUs (AMD EPYC).", "r²SCAN single point with band energies (4 atoms, 686 k-points, bands at 307 k-points): 11 s on 4 vCPUs (AMD EPYC).", "r²SCAN single point with density of states (4 atoms, 2,662 k-points): 16 s on 4 vCPUs (AMD EPYC).", "r²SCAN+SOC single point with density of states (4 atoms, 2,662 k-points): 21 s on 16 vCPUs (AMD EPYC).", "Together these used 23 vCPU-minutes."]}}